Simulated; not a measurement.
{"formula": "SrNiF5", "space_group": "P2_12_12_1", "property": "band gap", "method": {"name": "HSE06, without phonons or spin–orbit coupling", "program": "dft", "known_error": "In our tests on 44 magnetic insulators of 3d metals, HSE06 missed the measured gap, mostly an edge of absorption, by 0.7 eV on average, and was usually too wide."}, "notes": ["Excitations within a partly filled d shell can absorb light far below this gap.", "Coordinates of k are in the reciprocal axes of the conventional cell.", "The remaining notes are on the crystal's structure and ground state.", "r²SCAN+U can choose the wrong magnetic order, or give one to a crystal that really has none."], "values": {"band_gap_eV": 3.09, "gap_type": "direct", "valence_top_at": "Γ", "conduction_bottom_at": "Γ", "least_direct_gap_eV": 3.09, "sizes_of_the_largest_moments_within_atomic_spheres_μB": {"Ni": 0.86}}, "structure": {"cell": {"a": 4.819, "b": 5.472, "c": 13.24}, "sites": [["Sr", "4a", 0.2572, 0.1391, 0.339], ["Ni", "4a", 0.1686, 0.8749, 0.5859], ["F", "4a", 0.0111, 0.1222, 0.5188], ["F", "4a", 0.1106, 0.3782, 0.8222], ["F", "4a", 0.0533, 0.1231, 0.9917], ["F", "4a", 0.1483, 0.8978, 0.1774], ["F", "4a", 0.1891, 0.3774, 0.1564]], "relaxed_in": "r²SCAN+U (U = 2.4 eV on Ni)", "starting_structure": "a guess, made by putting other elements into another crystal's structure, and relaxing or resizing it with learned potentials"}, "ground_state": {"method": "r²SCAN+U", "program": "dft", "energy_above_hull_meV_per_atom": 0, "band_gap_eV": 1.24, "magnetic_order": "ferromagnetic"}, "notes_on_the_results": {"notes": ["Both edges belong to the majority spin.", "The conduction bands are as low at a point near k = (0, 0.19, 0), to within 0.01 eV."]}, "run_times": {"this_property": ["HSE06 single point with band energies (28 atoms, 30 k-points, bands at 7 k-points, spin-polarised): 2.0 min on 16 vCPUs (Intel Xeon)."]}}